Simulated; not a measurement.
{"fragment": "CH3CH2CH", "formula": "C3H6", "face": "Mo₅Si₃(110)", "about": "Part of a network of reactions for the thermal atomic layer deposition of Mo5Si3 on itself. The slab was cut from the crystal at rev-vdW-DF2's lattice (a = 9.661, c = 4.905 Å), and is 6.8 Å thick, with its lowest 39% of atoms held and Si outermost. In rev-vdW-DF2 it had the lowest surface energy of 18 endings of 3 low-index faces that aren't polar, each in its smallest cell, at chemical potentials midway between those of the film's equilibria with its two neighbouring solids. In rev-vdW-DF2's tests of this slab with Cl, CO and an adatom, a finer k-mesh than the energies' moved an energy of adsorption by up to 0.01 eV (0.7%), a wider cell (where the site was the same) by 0.010 eV (0.5%), and more held layers by 0.11 eV (5.8%), where the percentages are of those energies' mean size.", "method": "Plane-wave PAW DFT. rev-vdW-DF2 made the structures and vibrations, from starts that learned potentials proposed, and r²SCAN+rVV10, optB88-vdW and RPBE are single points on those structures. optB88-vdW is close kin to rev-vdW-DF2, so their agreement shows little, and RPBE has no dispersion, so it binds large fragments too weakly. A star marks what is adsorbed. Each fragment is alone in its cell on a clean face, where a film that grows is crowded and rough. Energies are electronic, with no zero-point energy unless they say so. The slab is Mo30Si24, with its lowest 21 atoms held, in a cell of 1.01 nm² by 25 Å, with a dipole correction. Its k-mesh is 2×2 shifted for structures and 3×3 for energies, which are extrapolated from a Gaussian smearing of 0.2 eV. Each energy had a search for lower electronic states. rev-vdW-DF2's also tested for a magnet, and the other methods have spin only where it found one. Free molecules and solids were relaxed in rev-vdW-DF2 too, in cells and meshes of their own, and each method has one cutoff for them and the slab. Atoms count as bonded within 1.22 times the sum of their covalent radii plus 0.1 Å, and hollows of different stacking aren't told apart. Wavenumbers are with the slab held still, so by the reduced mass the stretch of a bond to one of its atoms is too low, by up to about half where that atom is much the lighter.", "search": "The learned potential PET-MAD relaxed 112 starts, which were made by docking it at random sites. It then tried 64 changes to the lowest. Another learned potential relaxed 144 more starts. DFT relaxed 5 of the proposed structures.", "known_errors": ["Against 9 binding energies of H, O and small molecules on Ru, Rh and Ir, derived from measurements, the mean absolute error was 0.33 eV (29% of the mean size) in rev-vdW-DF2, 0.49 (43%) in r²SCAN+rVV10, 0.33 (29%) in optB88-vdW and 0.29 (25%) in RPBE. In rev-vdW-DF2, all of them were too strong. RPBE's error is mostly that of NH₃ and two alkanes, which it binds too weakly or not at all. In rev-vdW-DF2, 7 differences between them of over 0.2 eV (0.61 on average) were 25% off, and 100% had the right sign. So rev-vdW-DF2 missed our pass mark (0.2 eV and 25%, with differences under 50% off and 85% right in sign). Trends between faces are barely tested. No measured case had a halogen, a precursor or a large ligand, or was on Mo or a compound.", "A random 75 early fragments were searched again, about three times as hard and from another seed. In rev-vdW-DF2 that found a state over 0.1 eV lower (3% of a mean formation energy) in 6 of them, by at most 0.8 eV. The larger ones among them had had about 50 to 65 starts on PET-MAD, where later ones have 112."], "first_starts_that_became_something_else_on_PET-MAD": {"CH3CHCH2*": 1}, "formation_energy_eV": {"reaction": "3 CH4(g) → CH3CH2CH* + 3 H2(g)", "rev-vdW-DF2": 1.72, "r²SCAN+rVV10": 1.9, "optB88-vdW": 1.69, "RPBE": 2.53, "range": "0.84 eV, 43% of their mean size (0.21 eV without RPBE)", "signs": "agree"}, "in_rev-vdW-DF2": {"bonded": "C to 2 Si", "bonds_to_the_slab_Å": {"C1–Si(s)": [1.93, 1.93]}, "own_bonds_Å": {"C1–H2": 1.1, "C1–C3": 1.53, "C3–H4": 1.1, "C3–H5": 1.1, "C3–C6": 1.53, "C6–H7": 1.1, "C6–H8": 1.1, "C6–H9": 1.1}, "bader_charge_e": -1.17, "bader_charges_e": {"C1": -1.26, "H2": 0.03, "C3": 0.06, "H4": -0.0, "H5": -0.01, "C6": 0.03, "H7": -0.0, "H8": -0.01, "H9": -0.01}, "work_function_eV": {"clean": 4.92, "with_it": 4.49}, "largest_move_of_a_slab_atom_Å": 0.13, "wavenumbers_cm-1": "41 83 113 213 245 292 472 594 767 863 882 994 1029 1050 1186 1258 1299 1359 1421 1442 1447 2905 2931 2936 2961 2997 3007", "poses_and_their_eV_above_it_on_the_structures_mesh": [["C to 2 Si", 0.0], ["C to 2 Mo and 1 Si; H to 1 Mo", 0.09], ["C to 2 Mo", 0.22]], "structure_Å": "C1 0.00 0.00 1.51; H2 0.66 0.71 2.03; C3 -0.81 -0.86 2.48; H4 -1.47 -0.20 3.07; H5 -1.48 -1.53 1.91; C6 0.08 -1.68 3.42; H7 -0.53 -2.26 4.12; H8 0.75 -1.03 4.00; H9 0.71 -2.38 2.84; Si(s) 0.87 -0.89 0.03; Si(s) -0.95 0.79 0.02"}, "run_times": ["a search for a fragment's poses with the learned potential PET-MAD (63 atoms): 526 s on 16 vCPUs (Intel Xeon).", "relaxations with a learned potential, and not DFT (63 atoms): 22 s on one shared H100.", "rev-vdW-DF2 relaxation of a slab, 6 runs (54 to 63 atoms): 20 to 265 s each on 16 vCPUs (AMD EPYC, Intel Xeon).", "rev-vdW-DF2 single point on a slab, with a search for lower electronic states, 4 runs (54 to 63 atoms): 17 to 229 s each on 16 vCPUs (AMD EPYC, Intel Xeon).", "r²SCAN+rVV10 single point on a slab, with a search for lower electronic states, 2 runs (54 to 63 atoms): 51 to 79 s each on 16 vCPUs (AMD EPYC).", "optB88-vdW single point on a slab, with a search for lower electronic states, 2 runs (54 to 63 atoms): 39 to 41 s each on 16 vCPUs (AMD EPYC, Intel Xeon).", "RPBE single point on a slab, with a search for lower electronic states, 2 runs (54 to 63 atoms): 21 to 41 s each on 16 vCPUs (AMD EPYC, Intel Xeon).", "rev-vdW-DF2 force constants of an adsorbate by finite differences in the DFT code, 2 runs (63 atoms): 398 to 407 s each on 16 vCPUs (AMD EPYC, Intel Xeon)."]}